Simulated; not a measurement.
{"series": "on α-cristobalite SiO₂(101) with 4.9 single silanols per nm²: first SiH₂L₂ binds at O–H and loses L as HL; and in this step H₂O₂ replaces the grafted group's L with OOH, releasing HL", "what_changes": "the ligand L", "about": "These values are gathered from the members' own records, and the series may have further members that aren't given here. A pair of members is compared in the methods that have both. The methods disagree on it if two put it in opposite orders, each by more than any stated margin, and it's otherwise too close to tell if one is within that margin. Signs are counted likewise. A percentage is null where the mean size is within the margin. Agreement between methods doesn't show that they're right.", "quantities": [{"quantity": "the barrier from the lowest earlier minimum on the surface to the saddle, in eV", "methods_and_checks": [{"for": ["I"], "about": "Plane-wave PAW DFT on slabs in VASP 6.6.1, with no zero-point terms. A learned potential proposed the structures, r²SCAN+rVV10 converged them, and any other method is a single point on those. This sort of step missed our check against measurements. Against 4 measured apparent activation energies, of silanes with silica's OH and of water with Al–CH₃, with zero-point terms added, r²SCAN+rVV10 was off by 0.27 eV on average (31% of their mean size), and too low in 2. On the same structures the error was 0.26 eV (30%) in HSE06-D3(BJ), 0.28 eV (33%) in rev-vdW-DF2, 0.48 eV (56%) in RPBE. Of 5 differences over 0.3 eV between those cases, r²SCAN+rVV10 had the right sign in 3, and was off by 0.45 eV (55%) on average. One reference was measured in supercritical CO₂, and one is our slope through two measured rates. No barrier of a metal precursor, or on a nitride, was checked. As a rough test of energies, one molecule's ligand exchanges in r²SCAN+rVV10 released this share of a whole cycle's measured heat, which includes the film's condensation: 72% for Al₂O₃. These checks, and any counts of repeated searches, are from calculations in our DFT code, another code. On our DFT code's structures for 81 cases, VASP's barriers and energies differed from that code's by a mean 0.016 eV in r²SCAN+rVV10 (1.4% of their mean size), by 0.009 eV or less in HSE06-D3(BJ) and RPBE (under 1%), and by 0.031 eV in rev-vdW-DF2 (3%). In the 38 quickest of 64 cases that were repeated whole, r²SCAN+rVV10's values differed by a median 0.013 eV (1%). But three of those searches ended with another path or site, and had values up to fourfold, or 1.5 eV, apart. RPBE has no dispersion term, so can put a state that dispersion binds, as it does a large adsorbed molecule, far too high. The methods' agreement is therefore also counted without it."}, {"for": ["NEt₂", "NHtBu"], "about": "Plane-wave PAW DFT on slabs in VASP 6.6.1, with no zero-point terms. A learned potential proposed the structures, r²SCAN+rVV10 converged them, and any other method is a single point on those. This sort of step missed our check against measurements. Against 4 measured apparent activation energies, of silanes with silica's OH and of water with Al–CH₃, with zero-point terms added, r²SCAN+rVV10 was off by 0.27 eV on average (31% of their mean size), and too low in 2. On the same structures the error was 0.26 eV (30%) in HSE06-D3(BJ), 0.28 eV (33%) in rev-vdW-DF2, 0.48 eV (56%) in RPBE. Of 5 differences over 0.3 eV between those cases, r²SCAN+rVV10 had the right sign in 3, and was off by 0.45 eV (55%) on average. One reference was measured in supercritical CO₂, and one is our slope through two measured rates. No barrier of a metal precursor, or on a nitride, was checked. As a rough test of energies, one molecule's ligand exchanges in r²SCAN+rVV10 released this share of a whole cycle's measured heat, which includes the film's condensation: 72% for Al₂O₃. These checks, and any counts of repeated searches, are from calculations in our DFT code, another code. On our DFT code's structures for 81 cases, VASP's barriers and energies differed from that code's by a mean 0.016 eV in r²SCAN+rVV10 (1.4% of their mean size), by 0.009 eV or less in HSE06-D3(BJ) and RPBE (under 1%), and by 0.031 eV in rev-vdW-DF2 (3%). In the 38 quickest of 64 cases that were repeated whole, r²SCAN+rVV10's values differed by a median 0.013 eV (1%). But three of those searches ended with another path or site, and had values up to fourfold, or 1.5 eV, apart. RPBE has no dispersion term, so can put a state that dispersion binds, as it does a large adsorbed molecule, far too high. The methods' agreement is therefore also counted without it. A value “on a cluster” is a hybrid's on the slab, corrected to the named method on a cluster that is cut from it, and so isn't independent of that hybrid's."}], "members": [{"member": "I", "r²SCAN+rVV10": 0.57, "HSE06-D3(BJ)": 0.73, "rev-vdW-DF2": 0.58, "RPBE": 0.9}, {"member": "NEt₂", "note": "Its own record lists a doubt.", "r²SCAN+rVV10": 0.45, "HSE06-D3(BJ)": 0.62, "rev-vdW-DF2": 0.46, "RPBE": 0.73}, {"member": "NHtBu", "note": "Only a part of the step has a saddle."}], "agreement": {"margin": 0.03, "all methods but RPBE": {"on_each_member's_sign": {"agree": 2, "disagree": 0}, "on_each_pair's_order": {"agree": 1, "disagree": 0}}, "all methods": {"on_each_member's_sign": {"agree": 2, "disagree": 0}, "on_each_pair's_order": {"agree": 1, "disagree": 0}}, "HSE06-D3(BJ) against r²SCAN+rVV10": {"on_each_member's_sign": {"agree": 2, "disagree": 0}, "on_each_pair's_order": {"agree": 1, "disagree": 0}, "mean_difference": 0.165, "mean_absolute_difference_as_percent_of_the_mean_size": 32.4, "mean_absolute_difference_in_changes_between_members_as_percent_of_their_mean_size": 8.3}, "rev-vdW-DF2 against r²SCAN+rVV10": {"on_each_member's_sign": {"agree": 2, "disagree": 0}, "on_each_pair's_order": {"agree": 1, "disagree": 0}, "mean_difference": 0.01, "mean_absolute_difference_as_percent_of_the_mean_size": 2.0, "mean_absolute_difference_in_changes_between_members_as_percent_of_their_mean_size": 0.0}, "RPBE against r²SCAN+rVV10": {"on_each_member's_sign": {"agree": 2, "disagree": 0}, "on_each_pair's_order": {"agree": 1, "disagree": 0}, "mean_difference": 0.305, "mean_absolute_difference_as_percent_of_the_mean_size": 59.8, "mean_absolute_difference_in_changes_between_members_as_percent_of_their_mean_size": 41.7}}}, {"quantity": "the largest rise on the whole way from the reactants to the products, any desorption included, in eV", "methods_and_checks": [{"for": ["I"], "about": "Plane-wave PAW DFT on slabs in VASP 6.6.1, with no zero-point terms. A learned potential proposed the structures, r²SCAN+rVV10 converged them, and any other method is a single point on those. This sort of step missed our check against measurements. Against 4 measured apparent activation energies, of silanes with silica's OH and of water with Al–CH₃, with zero-point terms added, r²SCAN+rVV10 was off by 0.27 eV on average (31% of their mean size), and too low in 2. On the same structures the error was 0.26 eV (30%) in HSE06-D3(BJ), 0.28 eV (33%) in rev-vdW-DF2, 0.48 eV (56%) in RPBE. Of 5 differences over 0.3 eV between those cases, r²SCAN+rVV10 had the right sign in 3, and was off by 0.45 eV (55%) on average. One reference was measured in supercritical CO₂, and one is our slope through two measured rates. No barrier of a metal precursor, or on a nitride, was checked. As a rough test of energies, one molecule's ligand exchanges in r²SCAN+rVV10 released this share of a whole cycle's measured heat, which includes the film's condensation: 72% for Al₂O₃. These checks, and any counts of repeated searches, are from calculations in our DFT code, another code. On our DFT code's structures for 81 cases, VASP's barriers and energies differed from that code's by a mean 0.016 eV in r²SCAN+rVV10 (1.4% of their mean size), by 0.009 eV or less in HSE06-D3(BJ) and RPBE (under 1%), and by 0.031 eV in rev-vdW-DF2 (3%). In the 38 quickest of 64 cases that were repeated whole, r²SCAN+rVV10's values differed by a median 0.013 eV (1%). But three of those searches ended with another path or site, and had values up to fourfold, or 1.5 eV, apart. RPBE has no dispersion term, so can put a state that dispersion binds, as it does a large adsorbed molecule, far too high. The methods' agreement is therefore also counted without it."}, {"for": ["NEt₂", "NHtBu"], "about": "Plane-wave PAW DFT on slabs in VASP 6.6.1, with no zero-point terms. A learned potential proposed the structures, r²SCAN+rVV10 converged them, and any other method is a single point on those. This sort of step missed our check against measurements. Against 4 measured apparent activation energies, of silanes with silica's OH and of water with Al–CH₃, with zero-point terms added, r²SCAN+rVV10 was off by 0.27 eV on average (31% of their mean size), and too low in 2. On the same structures the error was 0.26 eV (30%) in HSE06-D3(BJ), 0.28 eV (33%) in rev-vdW-DF2, 0.48 eV (56%) in RPBE. Of 5 differences over 0.3 eV between those cases, r²SCAN+rVV10 had the right sign in 3, and was off by 0.45 eV (55%) on average. One reference was measured in supercritical CO₂, and one is our slope through two measured rates. No barrier of a metal precursor, or on a nitride, was checked. As a rough test of energies, one molecule's ligand exchanges in r²SCAN+rVV10 released this share of a whole cycle's measured heat, which includes the film's condensation: 72% for Al₂O₃. These checks, and any counts of repeated searches, are from calculations in our DFT code, another code. On our DFT code's structures for 81 cases, VASP's barriers and energies differed from that code's by a mean 0.016 eV in r²SCAN+rVV10 (1.4% of their mean size), by 0.009 eV or less in HSE06-D3(BJ) and RPBE (under 1%), and by 0.031 eV in rev-vdW-DF2 (3%). In the 38 quickest of 64 cases that were repeated whole, r²SCAN+rVV10's values differed by a median 0.013 eV (1%). But three of those searches ended with another path or site, and had values up to fourfold, or 1.5 eV, apart. RPBE has no dispersion term, so can put a state that dispersion binds, as it does a large adsorbed molecule, far too high. The methods' agreement is therefore also counted without it. A value “on a cluster” is a hybrid's on the slab, corrected to the named method on a cluster that is cut from it, and so isn't independent of that hybrid's."}], "members": [{"member": "I", "r²SCAN+rVV10": 0.57, "HSE06-D3(BJ)": 0.73, "rev-vdW-DF2": 0.58, "RPBE": 0.9}, {"member": "NEt₂", "note": "Its own record lists a doubt.", "r²SCAN+rVV10": 0.82, "CCSD(T) on a cluster": 0.76, "HSE06-D3(BJ)": 0.8, "rev-vdW-DF2": 0.82, "RPBE": 0.73, "ωB97M-V on a cluster": 0.75}, {"member": "NHtBu", "note": "Its own record lists a doubt.", "r²SCAN+rVV10": 0.72, "CCSD(T) on a cluster": 0.67, "HSE06-D3(BJ)": 0.81, "rev-vdW-DF2": 0.7, "RPBE": 0.67, "ωB97M-V on a cluster": 0.7}], "agreement": {"margin": 0.03, "all methods but RPBE and CCSD(T) on a cluster and ωB97M-V on a cluster": {"on_each_member's_sign": {"agree": 3, "disagree": 0}, "on_each_pair's_order": {"agree": 2, "disagree": 0, "too_close_to_tell": 1}}, "all methods": {"on_each_member's_sign": {"agree": 3, "disagree": 0}, "on_each_pair's_order": {"agree": 0, "disagree": 2, "too_close_to_tell": 1}}, "HSE06-D3(BJ) against r²SCAN+rVV10": {"on_each_member's_sign": {"agree": 3, "disagree": 0}, "on_each_pair's_order": {"agree": 2, "disagree": 0, "too_close_to_tell": 1}, "mean_difference": 0.0767, "mean_absolute_difference_as_percent_of_the_mean_size": 12.8, "mean_absolute_difference_in_changes_between_members_as_percent_of_their_mean_size": 72.0}, "rev-vdW-DF2 against r²SCAN+rVV10": {"on_each_member's_sign": {"agree": 3, "disagree": 0}, "on_each_pair's_order": {"agree": 3, "disagree": 0}, "mean_difference": -0.00333, "mean_absolute_difference_as_percent_of_the_mean_size": 1.4, "mean_absolute_difference_in_changes_between_members_as_percent_of_their_mean_size": 12.0}, "RPBE against r²SCAN+rVV10": {"on_each_member's_sign": {"agree": 3, "disagree": 0}, "on_each_pair's_order": {"agree": 1, "disagree": 2}, "mean_difference": 0.0633, "mean_absolute_difference_as_percent_of_the_mean_size": 22.3, "mean_absolute_difference_in_changes_between_members_as_percent_of_their_mean_size": 168.0}, "CCSD(T) on a cluster against r²SCAN+rVV10": {"on_each_member's_sign": {"agree": 2, "disagree": 0}, "on_each_pair's_order": {"agree": 1, "disagree": 0}, "mean_difference": -0.055, "mean_absolute_difference_as_percent_of_the_mean_size": 7.1, "mean_absolute_difference_in_changes_between_members_as_percent_of_their_mean_size": 10.0}, "ωB97M-V on a cluster against r²SCAN+rVV10": {"on_each_member's_sign": {"agree": 2, "disagree": 0}, "on_each_pair's_order": {"agree": 1, "disagree": 0}, "mean_difference": -0.045, "mean_absolute_difference_as_percent_of_the_mean_size": 5.8, "mean_absolute_difference_in_changes_between_members_as_percent_of_their_mean_size": 50.0}}}, {"quantity": "the saddle's energy from the gas, in eV", "methods_and_checks": [{"for": ["I"], "about": "Plane-wave PAW DFT on slabs in VASP 6.6.1, with no zero-point terms. A learned potential proposed the structures, r²SCAN+rVV10 converged them, and any other method is a single point on those. This sort of step missed our check against measurements. Against 4 measured apparent activation energies, of silanes with silica's OH and of water with Al–CH₃, with zero-point terms added, r²SCAN+rVV10 was off by 0.27 eV on average (31% of their mean size), and too low in 2. On the same structures the error was 0.26 eV (30%) in HSE06-D3(BJ), 0.28 eV (33%) in rev-vdW-DF2, 0.48 eV (56%) in RPBE. Of 5 differences over 0.3 eV between those cases, r²SCAN+rVV10 had the right sign in 3, and was off by 0.45 eV (55%) on average. One reference was measured in supercritical CO₂, and one is our slope through two measured rates. No barrier of a metal precursor, or on a nitride, was checked. As a rough test of energies, one molecule's ligand exchanges in r²SCAN+rVV10 released this share of a whole cycle's measured heat, which includes the film's condensation: 72% for Al₂O₃. These checks, and any counts of repeated searches, are from calculations in our DFT code, another code. On our DFT code's structures for 81 cases, VASP's barriers and energies differed from that code's by a mean 0.016 eV in r²SCAN+rVV10 (1.4% of their mean size), by 0.009 eV or less in HSE06-D3(BJ) and RPBE (under 1%), and by 0.031 eV in rev-vdW-DF2 (3%). In the 38 quickest of 64 cases that were repeated whole, r²SCAN+rVV10's values differed by a median 0.013 eV (1%). But three of those searches ended with another path or site, and had values up to fourfold, or 1.5 eV, apart. RPBE has no dispersion term, so can put a state that dispersion binds, as it does a large adsorbed molecule, far too high. The methods' agreement is therefore also counted without it."}, {"for": ["NEt₂", "NHtBu"], "about": "Plane-wave PAW DFT on slabs in VASP 6.6.1, with no zero-point terms. A learned potential proposed the structures, r²SCAN+rVV10 converged them, and any other method is a single point on those. This sort of step missed our check against measurements. Against 4 measured apparent activation energies, of silanes with silica's OH and of water with Al–CH₃, with zero-point terms added, r²SCAN+rVV10 was off by 0.27 eV on average (31% of their mean size), and too low in 2. On the same structures the error was 0.26 eV (30%) in HSE06-D3(BJ), 0.28 eV (33%) in rev-vdW-DF2, 0.48 eV (56%) in RPBE. Of 5 differences over 0.3 eV between those cases, r²SCAN+rVV10 had the right sign in 3, and was off by 0.45 eV (55%) on average. One reference was measured in supercritical CO₂, and one is our slope through two measured rates. No barrier of a metal precursor, or on a nitride, was checked. As a rough test of energies, one molecule's ligand exchanges in r²SCAN+rVV10 released this share of a whole cycle's measured heat, which includes the film's condensation: 72% for Al₂O₃. These checks, and any counts of repeated searches, are from calculations in our DFT code, another code. On our DFT code's structures for 81 cases, VASP's barriers and energies differed from that code's by a mean 0.016 eV in r²SCAN+rVV10 (1.4% of their mean size), by 0.009 eV or less in HSE06-D3(BJ) and RPBE (under 1%), and by 0.031 eV in rev-vdW-DF2 (3%). In the 38 quickest of 64 cases that were repeated whole, r²SCAN+rVV10's values differed by a median 0.013 eV (1%). But three of those searches ended with another path or site, and had values up to fourfold, or 1.5 eV, apart. RPBE has no dispersion term, so can put a state that dispersion binds, as it does a large adsorbed molecule, far too high. The methods' agreement is therefore also counted without it. A value “on a cluster” is a hybrid's on the slab, corrected to the named method on a cluster that is cut from it, and so isn't independent of that hybrid's."}], "members": [{"member": "I", "r²SCAN+rVV10": -0.21, "HSE06-D3(BJ)": -0.03, "rev-vdW-DF2": -0.15, "RPBE": 0.52}, {"member": "NEt₂", "note": "Its own record lists a doubt.", "r²SCAN+rVV10": -0.33, "CCSD(T) on a cluster": -0.14, "HSE06-D3(BJ)": -0.11, "rev-vdW-DF2": -0.24, "RPBE": 0.5, "ωB97M-V on a cluster": -0.15}, {"member": "NHtBu", "note": "Only a part of the step has a saddle."}], "agreement": {"margin": 0.03, "all methods but RPBE and CCSD(T) on a cluster and ωB97M-V on a cluster": {"on_each_member's_sign": {"agree": 1, "disagree": 0, "too_close_to_tell": 1}, "on_each_pair's_order": {"agree": 1, "disagree": 0}}, "all methods": {"on_each_member's_sign": {"agree": 0, "disagree": 2}, "on_each_pair's_order": {"agree": 0, "disagree": 0, "too_close_to_tell": 1}}, "HSE06-D3(BJ) against r²SCAN+rVV10": {"on_each_member's_sign": {"agree": 1, "disagree": 0, "too_close_to_tell": 1}, "on_each_pair's_order": {"agree": 1, "disagree": 0}, "mean_difference": 0.2, "mean_absolute_difference_as_percent_of_the_mean_size": 74.1, "mean_absolute_difference_in_changes_between_members_as_percent_of_their_mean_size": 33.3}, "rev-vdW-DF2 against r²SCAN+rVV10": {"on_each_member's_sign": {"agree": 2, "disagree": 0}, "on_each_pair's_order": {"agree": 1, "disagree": 0}, "mean_difference": 0.075, "mean_absolute_difference_as_percent_of_the_mean_size": 27.8, "mean_absolute_difference_in_changes_between_members_as_percent_of_their_mean_size": 25.0}, "RPBE against r²SCAN+rVV10": {"on_each_member's_sign": {"agree": 0, "disagree": 2}, "on_each_pair's_order": {"agree": 0, "disagree": 0, "too_close_to_tell": 1}, "mean_difference": 0.78, "mean_absolute_difference_as_percent_of_the_mean_size": 288.9, "mean_absolute_difference_in_changes_between_members_as_percent_of_their_mean_size": 83.3}}}, {"quantity": "the adsorption energy, in eV", "methods_and_checks": [{"for": ["I"], "about": "Plane-wave PAW DFT on slabs in VASP 6.6.1, with no zero-point terms. A learned potential proposed the structures, r²SCAN+rVV10 converged them, and any other method is a single point on those. This sort of step missed our check against measurements. Against 4 measured apparent activation energies, of silanes with silica's OH and of water with Al–CH₃, with zero-point terms added, r²SCAN+rVV10 was off by 0.27 eV on average (31% of their mean size), and too low in 2. On the same structures the error was 0.26 eV (30%) in HSE06-D3(BJ), 0.28 eV (33%) in rev-vdW-DF2, 0.48 eV (56%) in RPBE. Of 5 differences over 0.3 eV between those cases, r²SCAN+rVV10 had the right sign in 3, and was off by 0.45 eV (55%) on average. One reference was measured in supercritical CO₂, and one is our slope through two measured rates. No barrier of a metal precursor, or on a nitride, was checked. As a rough test of energies, one molecule's ligand exchanges in r²SCAN+rVV10 released this share of a whole cycle's measured heat, which includes the film's condensation: 72% for Al₂O₃. These checks, and any counts of repeated searches, are from calculations in our DFT code, another code. On our DFT code's structures for 81 cases, VASP's barriers and energies differed from that code's by a mean 0.016 eV in r²SCAN+rVV10 (1.4% of their mean size), by 0.009 eV or less in HSE06-D3(BJ) and RPBE (under 1%), and by 0.031 eV in rev-vdW-DF2 (3%). In the 38 quickest of 64 cases that were repeated whole, r²SCAN+rVV10's values differed by a median 0.013 eV (1%). But three of those searches ended with another path or site, and had values up to fourfold, or 1.5 eV, apart. RPBE has no dispersion term, so can put a state that dispersion binds, as it does a large adsorbed molecule, far too high. The methods' agreement is therefore also counted without it."}, {"for": ["NEt₂", "NHtBu"], "about": "Plane-wave PAW DFT on slabs in VASP 6.6.1, with no zero-point terms. A learned potential proposed the structures, r²SCAN+rVV10 converged them, and any other method is a single point on those. This sort of step missed our check against measurements. Against 4 measured apparent activation energies, of silanes with silica's OH and of water with Al–CH₃, with zero-point terms added, r²SCAN+rVV10 was off by 0.27 eV on average (31% of their mean size), and too low in 2. On the same structures the error was 0.26 eV (30%) in HSE06-D3(BJ), 0.28 eV (33%) in rev-vdW-DF2, 0.48 eV (56%) in RPBE. Of 5 differences over 0.3 eV between those cases, r²SCAN+rVV10 had the right sign in 3, and was off by 0.45 eV (55%) on average. One reference was measured in supercritical CO₂, and one is our slope through two measured rates. No barrier of a metal precursor, or on a nitride, was checked. As a rough test of energies, one molecule's ligand exchanges in r²SCAN+rVV10 released this share of a whole cycle's measured heat, which includes the film's condensation: 72% for Al₂O₃. These checks, and any counts of repeated searches, are from calculations in our DFT code, another code. On our DFT code's structures for 81 cases, VASP's barriers and energies differed from that code's by a mean 0.016 eV in r²SCAN+rVV10 (1.4% of their mean size), by 0.009 eV or less in HSE06-D3(BJ) and RPBE (under 1%), and by 0.031 eV in rev-vdW-DF2 (3%). In the 38 quickest of 64 cases that were repeated whole, r²SCAN+rVV10's values differed by a median 0.013 eV (1%). But three of those searches ended with another path or site, and had values up to fourfold, or 1.5 eV, apart. RPBE has no dispersion term, so can put a state that dispersion binds, as it does a large adsorbed molecule, far too high. The methods' agreement is therefore also counted without it. A value “on a cluster” is a hybrid's on the slab, corrected to the named method on a cluster that is cut from it, and so isn't independent of that hybrid's."}], "members": [{"member": "I", "r²SCAN+rVV10": -0.78, "HSE06-D3(BJ)": -0.76, "rev-vdW-DF2": -0.73, "RPBE": -0.38}, {"member": "NEt₂", "note": "Its own record lists a doubt.", "r²SCAN+rVV10": -0.78, "HSE06-D3(BJ)": -0.73, "rev-vdW-DF2": -0.7, "RPBE": -0.23}, {"member": "NHtBu", "note": "Its own record lists a doubt.", "r²SCAN+rVV10": -0.82, "CCSD(T) on a cluster": -0.72, "HSE06-D3(BJ)": -0.76, "rev-vdW-DF2": -0.76, "RPBE": -0.29, "ωB97M-V on a cluster": -0.72}], "agreement": {"margin": 0.03, "all methods but RPBE and CCSD(T) on a cluster and ωB97M-V on a cluster": {"on_each_member's_sign": {"agree": 3, "disagree": 0}, "on_each_pair's_order": {"agree": 0, "disagree": 0, "too_close_to_tell": 3}}, "all methods": {"on_each_member's_sign": {"agree": 3, "disagree": 0}, "on_each_pair's_order": {"agree": 0, "disagree": 1, "too_close_to_tell": 2}}, "HSE06-D3(BJ) against r²SCAN+rVV10": {"on_each_member's_sign": {"agree": 3, "disagree": 0}, "on_each_pair's_order": {"agree": 0, "disagree": 0, "too_close_to_tell": 3}, "mean_difference": 0.0433, "mean_absolute_difference_as_percent_of_the_mean_size": 5.5, "mean_absolute_difference_in_changes_between_members_as_percent_of_their_mean_size": null}, "rev-vdW-DF2 against r²SCAN+rVV10": {"on_each_member's_sign": {"agree": 3, "disagree": 0}, "on_each_pair's_order": {"agree": 1, "disagree": 0, "too_close_to_tell": 2}, "mean_difference": 0.0633, "mean_absolute_difference_as_percent_of_the_mean_size": 8.0, "mean_absolute_difference_in_changes_between_members_as_percent_of_their_mean_size": null}, "RPBE against r²SCAN+rVV10": {"on_each_member's_sign": {"agree": 3, "disagree": 0}, "on_each_pair's_order": {"agree": 1, "disagree": 1, "too_close_to_tell": 1}, "mean_difference": 0.493, "mean_absolute_difference_as_percent_of_the_mean_size": 62.2, "mean_absolute_difference_in_changes_between_members_as_percent_of_their_mean_size": null}}}, {"quantity": "the reaction energy, in eV", "methods_and_checks": [{"for": ["I"], "about": "Plane-wave PAW DFT on slabs in VASP 6.6.1, with no zero-point terms. A learned potential proposed the structures, r²SCAN+rVV10 converged them, and any other method is a single point on those. This sort of step missed our check against measurements. Against 4 measured apparent activation energies, of silanes with silica's OH and of water with Al–CH₃, with zero-point terms added, r²SCAN+rVV10 was off by 0.27 eV on average (31% of their mean size), and too low in 2. On the same structures the error was 0.26 eV (30%) in HSE06-D3(BJ), 0.28 eV (33%) in rev-vdW-DF2, 0.48 eV (56%) in RPBE. Of 5 differences over 0.3 eV between those cases, r²SCAN+rVV10 had the right sign in 3, and was off by 0.45 eV (55%) on average. One reference was measured in supercritical CO₂, and one is our slope through two measured rates. No barrier of a metal precursor, or on a nitride, was checked. As a rough test of energies, one molecule's ligand exchanges in r²SCAN+rVV10 released this share of a whole cycle's measured heat, which includes the film's condensation: 72% for Al₂O₃. These checks, and any counts of repeated searches, are from calculations in our DFT code, another code. On our DFT code's structures for 81 cases, VASP's barriers and energies differed from that code's by a mean 0.016 eV in r²SCAN+rVV10 (1.4% of their mean size), by 0.009 eV or less in HSE06-D3(BJ) and RPBE (under 1%), and by 0.031 eV in rev-vdW-DF2 (3%). In the 38 quickest of 64 cases that were repeated whole, r²SCAN+rVV10's values differed by a median 0.013 eV (1%). But three of those searches ended with another path or site, and had values up to fourfold, or 1.5 eV, apart. RPBE has no dispersion term, so can put a state that dispersion binds, as it does a large adsorbed molecule, far too high. The methods' agreement is therefore also counted without it."}, {"for": ["NEt₂", "NHtBu"], "about": "Plane-wave PAW DFT on slabs in VASP 6.6.1, with no zero-point terms. A learned potential proposed the structures, r²SCAN+rVV10 converged them, and any other method is a single point on those. This sort of step missed our check against measurements. Against 4 measured apparent activation energies, of silanes with silica's OH and of water with Al–CH₃, with zero-point terms added, r²SCAN+rVV10 was off by 0.27 eV on average (31% of their mean size), and too low in 2. On the same structures the error was 0.26 eV (30%) in HSE06-D3(BJ), 0.28 eV (33%) in rev-vdW-DF2, 0.48 eV (56%) in RPBE. Of 5 differences over 0.3 eV between those cases, r²SCAN+rVV10 had the right sign in 3, and was off by 0.45 eV (55%) on average. One reference was measured in supercritical CO₂, and one is our slope through two measured rates. No barrier of a metal precursor, or on a nitride, was checked. As a rough test of energies, one molecule's ligand exchanges in r²SCAN+rVV10 released this share of a whole cycle's measured heat, which includes the film's condensation: 72% for Al₂O₃. These checks, and any counts of repeated searches, are from calculations in our DFT code, another code. On our DFT code's structures for 81 cases, VASP's barriers and energies differed from that code's by a mean 0.016 eV in r²SCAN+rVV10 (1.4% of their mean size), by 0.009 eV or less in HSE06-D3(BJ) and RPBE (under 1%), and by 0.031 eV in rev-vdW-DF2 (3%). In the 38 quickest of 64 cases that were repeated whole, r²SCAN+rVV10's values differed by a median 0.013 eV (1%). But three of those searches ended with another path or site, and had values up to fourfold, or 1.5 eV, apart. RPBE has no dispersion term, so can put a state that dispersion binds, as it does a large adsorbed molecule, far too high. The methods' agreement is therefore also counted without it. A value “on a cluster” is a hybrid's on the slab, corrected to the named method on a cluster that is cut from it, and so isn't independent of that hybrid's."}], "members": [{"member": "I", "r²SCAN+rVV10": -0.44, "HSE06-D3(BJ)": -0.21, "rev-vdW-DF2": -0.39, "RPBE": -0.23}, {"member": "NEt₂", "note": "Its own record lists a doubt.", "r²SCAN+rVV10": -0.43, "HSE06-D3(BJ)": -0.33, "rev-vdW-DF2": -0.35, "RPBE": -0.78}, {"member": "NHtBu", "note": "Its own record lists a doubt.", "r²SCAN+rVV10": -0.28, "HSE06-D3(BJ)": -0.15, "rev-vdW-DF2": -0.24, "RPBE": -0.58}], "agreement": {"margin": 0.03, "all methods but RPBE": {"on_each_member's_sign": {"agree": 3, "disagree": 0}, "on_each_pair's_order": {"agree": 2, "disagree": 1}}, "all methods": {"on_each_member's_sign": {"agree": 3, "disagree": 0}, "on_each_pair's_order": {"agree": 1, "disagree": 2}}, "HSE06-D3(BJ) against r²SCAN+rVV10": {"on_each_member's_sign": {"agree": 3, "disagree": 0}, "on_each_pair's_order": {"agree": 2, "disagree": 0, "too_close_to_tell": 1}, "mean_difference": 0.153, "mean_absolute_difference_as_percent_of_the_mean_size": 40.0, "mean_absolute_difference_in_changes_between_members_as_percent_of_their_mean_size": 81.3}, "rev-vdW-DF2 against r²SCAN+rVV10": {"on_each_member's_sign": {"agree": 3, "disagree": 0}, "on_each_pair's_order": {"agree": 2, "disagree": 0, "too_close_to_tell": 1}, "mean_difference": 0.0567, "mean_absolute_difference_as_percent_of_the_mean_size": 14.8, "mean_absolute_difference_in_changes_between_members_as_percent_of_their_mean_size": 25.0}, "RPBE against r²SCAN+rVV10": {"on_each_member's_sign": {"agree": 3, "disagree": 0}, "on_each_pair's_order": {"agree": 1, "disagree": 1, "too_close_to_tell": 1}, "mean_difference": -0.147, "mean_absolute_difference_as_percent_of_the_mean_size": 74.8, "mean_absolute_difference_in_changes_between_members_as_percent_of_their_mean_size": 350.0}}}]}